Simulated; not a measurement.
{"formula": "RbTl2SnBr5", "space_group": "Cmcm", "property": "Mössbauer parameters", "of": {"nucleus": "119Sn"}, "method": {"name": "r²SCAN+rVV10", "program": "dft", "known_error": "In our tests its isomer shifts missed 27 measured ones by 0.12 mm/s on average, and its splittings were typically a quarter off, and too large for tin(II)."}, "notes": ["The parameters are for atoms at rest. Velocities are for the γ ray of 23.87 keV. The splitting has the sign of eQVzz, for the excited level's tabulated quadrupole moment Q of −132 mb (Stone, IAEA, INDC(NDS)-0833, 2021).", "The isomer shift is against CaSnO₃ or SnO₂, from the density at the nucleus by a straight line that is fitted to the measured shifts of 27 sites. How well it ranks similar crystals hasn't been tested.", "Spin–orbit coupling is left out, which can move the gradients at and beside Tl and Sn. In our tests it moved some heavy elements' by next to nothing, and Bi's in Bi₂Se₃ by over half.", "The remaining notes are on the crystal's structure and ground state.", "Without spin–orbit coupling, the gap in r²SCAN+rVV10 of a halide of Tl or Pb is typically about 10% too narrow.", "With spin–orbit coupling a gap in r²SCAN+rVV10 is usually too narrow, so it needn't be nearer the real one than the gap without."], "values": {"sites": {"Sn": {"isomer_shift_mm_per_s": 3.94, "quadrupole_splitting_mm_per_s": -0.27, "Vzz_1e21_V_per_m2": 3.14, "asymmetry": 0.37, "Vzz_axis": "along c"}}}, "structure": {"cell": {"a": 5.629, "b": 15.513, "c": 14.547}, "sites": [["Rb", "4c", 0, 0.2371, 0.25], ["Tl", "8f", 0, 0.3823, 0.0043], ["Sn", "4c", 0, 0.9458, 0.25], ["Br", "4c", 0, 0.4597, 0.25], ["Br", "8f", 0, 0.067, 0.1092], ["Br", "8f", 0, 0.215, 0.6057]], "relaxed_in": "r²SCAN+rVV10", "starting_structure": "a calculated one from the Alexandria database"}, "ground_state": {"method": "r²SCAN+rVV10", "program": "dft", "energy_above_hull_meV_per_atom": 57, "magnetic_order": "none"}, "notes_on_the_results": {"notes": ["By Löwdin's projections, Sn's valence shell holds 1.89 s and 1.57 p electrons, of which the p orbital along the axis of Vzz holds 0.49 electrons, and the two across it 0.54 each on average. These counts move charge from anions to cations, so they compare only between sites with like neighbours, and to about 0.03 electron. In our tests an imbalance of under 0.2 electron followed the gradient poorly. In a few test crystals an s electron was worth about +3.6 mm/s of shift, and a p electron −0.4.", "The remaining notes are on the crystal's structure and ground state.", "The crystal's relaxation began in space group Cmc2_1 with 18 atoms in the primitive cell, and ended within 0.03 Å of the higher symmetry of space group Cmcm."]}, "run_times": {"this_property": ["r²SCAN+rVV10 single point with electric field gradients (18 atoms, 80 k-points): 20 s on 16 vCPUs (Intel Xeon).", "r²SCAN+rVV10 single point (18 atoms, 80 k-points): 44 s on 16 vCPUs (Intel Xeon).", "Together these used 17 vCPU-minutes."]}}